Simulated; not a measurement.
{"formula": "Bi3SnSe6", "space_group": "P2_1/m", "property": "orbital make-up of the electronic states", "method": {"name": "r²SCAN+rVV10, with Löwdin's projections of the states", "program": "our DFT code", "known_error": "In our tests on 61 crystals, our DFT code and VASP agreed within 0.05 eV on a centre and 1 point on a share nine times in ten, but another choice of orbitals often changes a share by 10 to 60% of itself, and typically moves a centre by 0.1 eV, or by 0.3 for an early metal's d and 0.7 for a metal's p."}, "notes": ["Our DFT code projects the states on free atoms' orbitals, made orthogonal by Löwdin's method, and our own script averages over energy, so counts and shares are approximate.", "A shell's centre is the mean energy of the middle 80% of its filled states, over all its element's atoms, and its marks are the means around their 10% and 90% points. Its count includes its share of the bonds, so a formally empty shell has one too.", "Energies are from the Fermi level, and states are counted down to −17 eV. A shell may have gaps between its marks, so its centre is a mean and needn't be a level. Weight in a distant band can pull a mark far out, and the centre too.", "Densities of states are of both spins, and are converged to about 5%, except beside narrow peaks and in dips. Those at the Fermi level are averaged over about 0.1 eV, so beside a steep edge they take in its tail.", "The rest of the states lies in shells that aren't named, such as most elements' outer s, or in no orbital, as between the atoms.", "These states are calculated without spin–orbit coupling, which would split Bi 6p, Se 4p and Sn 5p."], "structure": {"cell": {"a": 12.259, "b": 4.028, "c": 12.46, "beta": 108.62}, "sites": [["Bi", "2e", 0.0414, 0.25, 0.3283], ["Bi", "2e", 0.4253, 0.25, 0.8452], ["Bi", "2e", 0.6569, 0.25, 0.5673], ["Sn", "2e", 0.8056, 0.25, 0.0354], ["Se", "2e", 0.038, 0.25, 0.8901], ["Se", "2e", 0.2334, 0.25, 0.2616], ["Se", "2e", 0.3838, 0.25, 0.0612], ["Se", "2e", 0.4374, 0.25, 0.6107], ["Se", "2e", 0.7476, 0.25, 0.2251], ["Se", "2e", 0.8735, 0.25, 0.5115]], "relaxed_in": "r²SCAN+rVV10", "starting_structure": "a calculated one from the Alexandria database"}, "values": {"filled_shells": {"Bi 6s": {"electrons_per_atom": 2.0, "centre_eV": -10.43, "lower_mark_eV": -13.8, "upper_mark_eV": -4.0}, "Bi 6p": {"electrons_per_atom": 2.3, "centre_eV": null, "lower_mark_eV": null, "upper_mark_eV": -1.8}, "Sn 5s": {"electrons_per_atom": 1.6, "centre_eV": -6.27, "lower_mark_eV": -10.5, "upper_mark_eV": -0.8}, "Sn 5p": {"electrons_per_atom": 1.9, "centre_eV": null, "lower_mark_eV": null, "upper_mark_eV": -1.2}, "Se 4p": {"electrons_per_atom": 4.5, "centre_eV": -2.4, "lower_mark_eV": -5.2, "upper_mark_eV": -0.7}}, "states_at_the_fermi_level_per_eV_per_atom": 0.3, "mean_states_per_eV_per_atom_in_ranges_from_the_fermi_level": {"−1.5 to 0 eV": 0.68, "−0.3 to 0 eV": 0.42, "0 to 0.3 eV": 0.28, "0 to 1.5 eV": 0.087}, "shares_at_the_fermi_level_percent": {"Se 4p": 60, "Sn 5s": 18, "Sn 5p": 9, "Bi 6p": 7, "Bi 6s": 3, "the rest": 4}, "states_at_the_fermi_level_per_eV_per_atom_of_its_element": {"Bi 6s": 0.028, "Bi 6p": 0.066, "Sn 5s": 0.54, "Sn 5p": 0.26, "Se 4p": 0.3}}, "ground_state": {"method": "r²SCAN+rVV10", "program": "our DFT code", "energy_above_hull_meV_per_atom": 79, "magnetic_order": "none"}, "notes_on_the_results": {"notes": ["Part of Bi 6p lies far down, among the s bands, which pull its lower mark down to −11.0 eV, and can pull its centre too, which comes out at −3.98 eV, so neither is given as a value.", "Part of Sn 5p lies far down, among the s bands, which pull its lower mark down to −13.1 eV, and can pull its centre too, which comes out at −4.41 eV, so neither is given as a value.", "Within 1.5 eV of the Fermi level the density of states, per eV and atom and averaged over about 0.1 eV, is highest (1.01) at −1.20 eV. Unaveraged, it is under 0.002, as in a gap or a very light band, from about +0.51 to +1.31 eV."]}, "run_times": {"this_property": ["Our DFT code, r²SCAN+rVV10 single point with density of states (20 atoms, 81 k-points, 576-point k-mesh for the density of states): 2.9 min on 16 vCPUs (AMD EPYC)."]}}